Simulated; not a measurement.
{"formula": "C14H12N2O4Pb", "space_group": "P-1", "property": "band gap under pressure", "method": {"name": "r²SCAN+rVV10, from cells of slightly less and more volume with the shape and atoms relaxed, at 0 K", "program": "dft", "known_error": "In our tests of r²SCAN on nine mostly stiff crystals without moments, the gap's dE/d ln V was on average 1.0 eV from the measured one and its dE/dP 7 meV per GPa, though a soft crystal's error per GPa can be many times that."}, "notes": ["Its molecules, chains or layers are only weakly bound to one another, so the modulus, and any slope per GPa, is rough.", "The slopes leave out spin–orbit coupling, which can change them.", "The remaining notes are on the crystal's structure and ground state.", "The gap in r²SCAN+rVV10 is typically 20 to 30% too narrow, by our tests."], "caution": "Some of these results are doubtful; see the notes after them.", "values": {"gap_slope_with_pressure_meV_per_GPa": -65.1, "gap_slope_with_log_volume_eV": 0.99, "least_direct_gap_slope_with_log_volume_eV": 1.06, "hydrostatic_bulk_modulus_GPa": 15.2}, "structure": {"cell": {"a": 6.601, "b": 7.775, "c": 13.705, "alpha": 75.46, "beta": 88.45, "gamma": 71.27}, "sites": [["N", "2i", 0.0704, 0.2442, 0.1013], ["N", "2i", 0.3425, 0.9262, 0.5977], ["H", "2i", -0.0137, 0.3529, 0.1308], ["H", "2i", -0.0119, 0.2566, 0.0366], ["H", "2i", 0.094, 0.1711, 0.3026], ["H", "2i", 0.1567, 0.9208, 0.054], ["H", "2i", 0.1901, 0.856, 0.4214], ["H", "2i", 0.1923, 0.564, 0.5128], ["H", "2i", 0.2111, 0.5698, 0.6928], ["H", "2i", 0.2526, 0.2666, 0.4664], ["H", "2i", 0.286, 0.5698, 0.3557], ["H", "2i", 0.3326, -0.0249, 0.7797], ["H", "2i", 0.3821, 0.9207, 0.5267], ["H", "2i", 0.4303, 0.811, 0.6508], ["Pb", "2i", 0.4327, 0.2648, 0.0504], ["C", "2i", 0.1172, 0.0655, 0.1708], ["C", "2i", 0.1297, 0.0466, 0.2745], ["C", "2i", 0.1655, 0.9056, 0.1346], ["C", "2i", 0.1876, 0.8687, 0.3408], ["C", "2i", 0.2273, 0.7278, 0.2013], ["C", "2i", 0.2269, 0.4347, 0.5719], ["C", "2i", 0.2329, 0.4398, 0.6721], ["C", "2i", 0.2381, 0.7092, 0.3051], ["C", "2i", 0.2627, 0.2662, 0.5455], ["C", "2i", 0.272, 0.272, 0.7472], ["C", "2i", 0.2851, 0.5581, 0.1611], ["C", "2i", 0.2843, 0.2698, 0.8555], ["C", "2i", 0.3081, 0.0966, 0.6203], ["C", "2i", 0.308, 0.1037, 0.7212], ["O", "2i", 0.2658, 0.4218, 0.8799], ["O", "2i", 0.2702, 0.5868, 0.0641], ["O", "2i", 0.3208, 0.1165, 0.9224], ["O", "2i", 0.3455, 0.3968, 0.2192]], "relaxed_in": "r²SCAN+rVV10", "starting_structure": "a measured one from the Crystallography Open Database"}, "ground_state": {"method": "r²SCAN+rVV10", "program": "dft", "energy_above_hull_meV_per_atom": 144, "band_gap_eV": 2.76, "band_gap_with_spin_orbit_eV": 2.72, "magnetic_order": "none"}, "notes_on_the_results": {"notes": ["With 2% less and more volume (steps of 0.02 in ln V), and the shape and atoms relaxed, the pressure changes by +0.33 and −0.28 GPa, which is a bulk modulus of 15.2 GPa. Each 1% of volume changes a by 0.60%, b by 0.23% and c by 0.26%, and the angles too.", "The r²SCAN+rVV10 gap changes by −20 meV when squeezed and by +20 meV when stretched, so dE/d ln V is 0.99 eV and dE/dP is −65.1 meV per GPa.", "The least direct gap changes by −22 meV when squeezed and by +21 meV when stretched, so its dE/d ln V is 1.06 eV and its dE/dP is −69.9 meV per GPa.", "A slope of under 1 eV in the volume is within the method's error, so even its sign is unsure.", "The remaining notes are on the crystal's structure and ground state.", "Its volume ends 6% smaller than in the measured structure from which it began. The calculation leaves out thermal and zero-point expansion."]}, "run_times": {"this_property": ["r²SCAN+rVV10 relaxation in a fixed cell, 11 runs (66 atoms, 72 k-points): from 50 s (3 steps) to 2.5 min (9 steps) on 16 vCPUs, summing to 17 min.", "r²SCAN+rVV10 single point with band energies, 3 runs (66 atoms, 18 k-points): from 18 s (bands at 42 k-points) to 20 s (bands at 38 k-points) on 16 vCPUs (AMD EPYC), summing to 58 s.", "Together these used 4.9 vCPU-hours."]}}